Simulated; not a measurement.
{"series": "Ions by the loss of hfac from MCl3(hfac), in the gas", "what_changes": "the central atom, M", "about": "These values are gathered from the members' own records, and the series may have further members that aren't given here. A pair of members is compared in the methods that have both. The methods disagree on it if two put it in opposite orders, each by more than any stated margin, and it's otherwise too close to tell if one is within that margin. Signs are counted likewise. A percentage is null where the mean size is within the margin. Agreement between methods doesn't show that they're right.", "quantities": [{"quantity": "the threshold at 0 K of dissociative attachment, with the electron on what is lost, in eV", "methods_and_checks": ["A threshold is the least energy that an electron has to bring for the parts at rest, with no barrier or resonance calculated, and a negative one means that the step gives out energy. Single points in PySCF, in a triple-zeta basis with diffuse functions (quadruple zeta for CCSD(T)), on ωB97X-D3(BJ) structures, with a shared spin–orbit shift and, unless the value is vertical, zero-point energy. A member may never have been made. Each ion has the lowest form that any start reached. Other isomers weren't searched for, and may lie lower. Thresholds of attachment aren't checked against measurements."], "members": [{"member": "e⁻ + TiCl3(hfac) → TiCl3 + hfac⁻", "ωB97M-V": -0.49, "PBE0-D3(BJ)": -0.3, "r²SCAN-D4": 0.0, "B2GP-PLYP-D3(BJ)": -0.04}, {"member": "e⁻ + ZrCl3(hfac) → ZrCl3 + hfac⁻", "ωB97M-V": 1.06, "PBE0-D3(BJ)": 1.03, "r²SCAN-D4": 1.04, "B2GP-PLYP-D3(BJ)": 1.2}, {"member": "e⁻ + SiCl3(hfac) → SiCl3 + hfac⁻", "ωB97M-V": 0.29, "PBE0-D3(BJ)": 0.0, "r²SCAN-D4": -0.1, "B2GP-PLYP-D3(BJ)": 0.19}, {"member": "e⁻ + GeCl3(hfac) → GeCl3 + hfac⁻", "ωB97M-V": -1.04, "PBE0-D3(BJ)": -1.19, "r²SCAN-D4": -1.3, "B2GP-PLYP-D3(BJ)": -0.99}, {"member": "e⁻ + SnCl3(hfac) → SnCl3 + hfac⁻", "ωB97M-V": -0.97, "PBE0-D3(BJ)": -1.07, "r²SCAN-D4": -1.08, "B2GP-PLYP-D3(BJ)": -0.96}], "agreement": {"margin": 0.05, "all methods": {"on_each_member's_sign": {"agree": 3, "disagree": 1, "too_close_to_tell": 1}, "on_each_pair's_order": {"agree": 8, "disagree": 1, "too_close_to_tell": 1}}, "PBE0-D3(BJ) against ωB97M-V": {"on_each_member's_sign": {"agree": 4, "disagree": 0, "too_close_to_tell": 1}, "on_each_pair's_order": {"agree": 10, "disagree": 0}, "mean_difference": -0.076, "mean_absolute_difference_as_percent_of_the_mean_size": 19.7, "mean_absolute_difference_in_changes_between_members_as_percent_of_their_mean_size": 19.8}, "r²SCAN-D4 against ωB97M-V": {"on_each_member's_sign": {"agree": 3, "disagree": 1, "too_close_to_tell": 1}, "on_each_pair's_order": {"agree": 9, "disagree": 1}, "mean_difference": -0.058, "mean_absolute_difference_as_percent_of_the_mean_size": 33.0, "mean_absolute_difference_in_changes_between_members_as_percent_of_their_mean_size": 36.6}, "B2GP-PLYP-D3(BJ) against ωB97M-V": {"on_each_member's_sign": {"agree": 4, "disagree": 0, "too_close_to_tell": 1}, "on_each_pair's_order": {"agree": 9, "disagree": 0, "too_close_to_tell": 1}, "mean_difference": 0.11, "mean_absolute_difference_as_percent_of_the_mean_size": 19.5, "mean_absolute_difference_in_changes_between_members_as_percent_of_their_mean_size": 22.5}}}, {"quantity": "the threshold at 0 K of dissociative ionisation, in eV", "methods_and_checks": ["A threshold is the least energy that an electron has to bring for the parts at rest, with no barrier or resonance calculated, and a negative one means that the step gives out energy. Single points in PySCF, in a triple-zeta basis with diffuse functions (quadruple zeta for CCSD(T)), on ωB97X-D3(BJ) structures, with a shared spin–orbit shift and, unless the value is vertical, zero-point energy. A member may never have been made. Each ion has the lowest form that any start reached. Other isomers weren't searched for, and may lie lower. The check that follows covers only the members that are marked as within it. On 16 measured thresholds of dissociative ionisation (of halomethanes, three hydrides and three carbonyls), ωB97M-V is off by a mean of 0.25 eV (2.1%), which passes the limit of 3% that was set beforehand, as do its trends."], "members": [{"member": "e⁻ + TiCl3(hfac) → TiCl3⁺ + hfac + 2 e⁻", "ωB97M-V": 12.69, "PBE0-D3(BJ)": 12.67, "r²SCAN-D4": 12.69, "B2GP-PLYP-D3(BJ)": 12.89}, {"member": "e⁻ + ZrCl3(hfac) → ZrCl3⁺ + hfac + 2 e⁻", "ωB97M-V": 12.95, "PBE0-D3(BJ)": 12.83, "r²SCAN-D4": 12.83, "B2GP-PLYP-D3(BJ)": 13.19}, {"member": "e⁻ + SiCl3(hfac) → SiCl3⁺ + hfac + 2 e⁻", "ωB97M-V": 12.05, "PBE0-D3(BJ)": 11.94, "r²SCAN-D4": 11.89, "B2GP-PLYP-D3(BJ)": 12.2}, {"member": "e⁻ + GeCl3(hfac) → GeCl3⁺ + hfac + 2 e⁻", "ωB97M-V": 11.45, "PBE0-D3(BJ)": 11.33, "r²SCAN-D4": 11.32, "B2GP-PLYP-D3(BJ)": 11.65}, {"member": "e⁻ + SnCl3(hfac) → SnCl3⁺ + hfac + 2 e⁻", "ωB97M-V": 11.7, "PBE0-D3(BJ)": 11.61, "r²SCAN-D4": 11.72, "B2GP-PLYP-D3(BJ)": 11.89}], "agreement": {"margin": 0.05, "all methods": {"on_each_member's_sign": {"agree": 5, "disagree": 0}, "on_each_pair's_order": {"agree": 10, "disagree": 0}}, "PBE0-D3(BJ) against ωB97M-V": {"on_each_member's_sign": {"agree": 5, "disagree": 0}, "on_each_pair's_order": {"agree": 10, "disagree": 0}, "mean_difference": -0.092, "mean_absolute_difference_as_percent_of_the_mean_size": 0.8, "mean_absolute_difference_in_changes_between_members_as_percent_of_their_mean_size": 5.8}, "r²SCAN-D4 against ωB97M-V": {"on_each_member's_sign": {"agree": 5, "disagree": 0}, "on_each_pair's_order": {"agree": 10, "disagree": 0}, "mean_difference": -0.078, "mean_absolute_difference_as_percent_of_the_mean_size": 0.7, "mean_absolute_difference_in_changes_between_members_as_percent_of_their_mean_size": 12.3}, "B2GP-PLYP-D3(BJ) against ωB97M-V": {"on_each_member's_sign": {"agree": 5, "disagree": 0}, "on_each_pair's_order": {"agree": 10, "disagree": 0}, "mean_difference": 0.196, "mean_absolute_difference_as_percent_of_the_mean_size": 1.6, "mean_absolute_difference_in_changes_between_members_as_percent_of_their_mean_size": 4.8}}}, {"quantity": "the threshold at 0 K of dissociative attachment, with the electron on what remains, in eV", "methods_and_checks": ["A threshold is the least energy that an electron has to bring for the parts at rest, with no barrier or resonance calculated, and a negative one means that the step gives out energy. Single points in PySCF, in a triple-zeta basis with diffuse functions (quadruple zeta for CCSD(T)), on ωB97X-D3(BJ) structures, with a shared spin–orbit shift and, unless the value is vertical, zero-point energy. A member may never have been made. Each ion has the lowest form that any start reached. Other isomers weren't searched for, and may lie lower. Thresholds of attachment aren't checked against measurements."], "members": [{"member": "e⁻ + TiCl3(hfac) → TiCl3⁻ + hfac", "note": "ωB97M-V lies 0.32 eV outside the other functionals' range for this value, so the main value is unsure. In smaller compounds of transition metals where it did so, CCSD(T) usually lay towards the others.", "ωB97M-V": 1.34, "PBE0-D3(BJ)": 1.66, "r²SCAN-D4": 2.19, "B2GP-PLYP-D3(BJ)": 2.13}, {"member": "e⁻ + ZrCl3(hfac) → ZrCl3⁻ + hfac", "note": "The methods disagree on the spin of ZrCl3⁻: the triplet is lower in PBE0-D3(BJ), by up to 0.02 eV. The relaxed ZrCl3⁻ is taken as the singlet in every method. In the reference determinant of B2GP-PLYP-D3(BJ), ZrCl3⁻ is a mixture of spins (⟨S²⟩ is 0.62, against 0.00 for a pure singlet), which makes B2GP-PLYP-D3(BJ) less sure.", "ωB97M-V": 3.64, "PBE0-D3(BJ)": 3.72, "r²SCAN-D4": 3.77, "B2GP-PLYP-D3(BJ)": 4.07}, {"member": "e⁻ + SiCl3(hfac) → SiCl3⁻ + hfac", "ωB97M-V": 1.27, "PBE0-D3(BJ)": 1.2, "r²SCAN-D4": 1.22, "B2GP-PLYP-D3(BJ)": 1.52}, {"member": "e⁻ + GeCl3(hfac) → GeCl3⁻ + hfac", "ωB97M-V": -0.91, "PBE0-D3(BJ)": -0.94, "r²SCAN-D4": -0.99, "B2GP-PLYP-D3(BJ)": -0.62}, {"member": "e⁻ + SnCl3(hfac) → SnCl3⁻ + hfac", "ωB97M-V": -1.06, "PBE0-D3(BJ)": -1.07, "r²SCAN-D4": -1.04, "B2GP-PLYP-D3(BJ)": -0.91}], "agreement": {"margin": 0.05, "all methods": {"on_each_member's_sign": {"agree": 5, "disagree": 0}, "on_each_pair's_order": {"agree": 9, "disagree": 0, "too_close_to_tell": 1}}, "PBE0-D3(BJ) against ωB97M-V": {"on_each_member's_sign": {"agree": 5, "disagree": 0}, "on_each_pair's_order": {"agree": 10, "disagree": 0}, "mean_difference": 0.058, "mean_absolute_difference_as_percent_of_the_mean_size": 6.2, "mean_absolute_difference_in_changes_between_members_as_percent_of_their_mean_size": 7.6}, "r²SCAN-D4 against ωB97M-V": {"on_each_member's_sign": {"agree": 5, "disagree": 0}, "on_each_pair's_order": {"agree": 9, "disagree": 0, "too_close_to_tell": 1}, "mean_difference": 0.174, "mean_absolute_difference_as_percent_of_the_mean_size": 13.7, "mean_absolute_difference_in_changes_between_members_as_percent_of_their_mean_size": 17.5}, "B2GP-PLYP-D3(BJ) against ωB97M-V": {"on_each_member's_sign": {"agree": 5, "disagree": 0}, "on_each_pair's_order": {"agree": 10, "disagree": 0}, "mean_difference": 0.382, "mean_absolute_difference_as_percent_of_the_mean_size": 23.2, "mean_absolute_difference_in_changes_between_members_as_percent_of_their_mean_size": 12.5}}}]}